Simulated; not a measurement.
{"formula": "Mg(OH)2", "space_group": "P-3m1", "property": "the optical frequencies, with the atoms that move in each", "method": {"name": "lattice dynamics at Γ, starting from the crystal as relaxed in LDA", "program": "our DFT code", "run_in": "LDA", "as_run": ["Our DFT code calculated the vibrations at Γ by perturbation theory in LDA, for the relaxed crystal."], "in_general": "The harmonic frequencies at the zone centre of the primitive cell are calculated in the ground state's own method and magnetic order, for a metal or an insulator. They leave out the longitudinal shift, anharmonicity and the rest of the zone, so they can't show that a crystal is stable. Against 15 or more crystals' measurements, r²SCAN's and HSE06's highest frequency was typically 2 or 3% off, more if soft. Our DFT code gives the force constants, or VASP the forces on displaced atoms, from which our own scripts take them. The scripts impose the crystal's symmetry and the acoustic sum rule, and find the modes."}, "notes": ["Our DFT code calculated the vibrations at Γ by perturbation theory in LDA, for the relaxed crystal."], "structure": {"cell": {"a": 3.099, "c": 4.442}, "sites": [["Mg", "1a", 0, 0, 0], ["O", "2d", "1/3", "2/3", 0.2325], ["H", "2d", "1/3", "2/3", 0.4524]], "relaxed_in": "LDA", "starting_structure": "a measured one from the Crystallography Open Database"}, "values": {"lowest_optical_vibration_at_Γ_in_cm⁻¹": 295, "highest_vibration_at_Γ_without_the_longitudinal_shift_in_cm⁻¹": 3639}, "notes_on_the_results": {"notes": ["Optical vibrations at Γ in cm⁻¹, each with the element that has the largest share of its kinetic energy: 295 (×2, 99% O), 355 (×2, 87% H), 387 (×2, 57% Mg), 470 (94% O), 485 (58% Mg), 917 (×2, 99% H), 3565 (94% H), 3639 (95% H). In a polar crystal these are the transverse frequencies.", "Each element's frequency in cm⁻¹, if one of its atoms moved in every primitive cell, all in step, with the other atoms held, as a root mean square over sites and directions: Mg 323, O 594 and H 2097. That leaves out the forces between an atom and its own copies, the nearest 3.1 Å away, so an atom that moved alone could be far faster. The root mean square of all the frequencies at Γ, with the three acoustic ones as zero, is 1386 cm⁻¹."]}, "run_times": {"this_calculation": ["Our DFT code, LDA DFPT Γ-point phonons with their ground state (5 atoms, 288 k-points): 6 s on 4 vCPUs (Intel Xeon)."]}}